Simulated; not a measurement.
{"formula": "Li2ZnCl4", "space_group": "Pnma", "property": "dielectric response", "method": {"name": "r²SCAN perturbation theory, at 0 K", "program": "dft", "known_error": "In our tests against measurements, in r²SCAN, electronic permittivities of main-group and closed-shell compounds were typically 4% too high (65 crystals), and static ones under 20 were 4% off (85, mostly measured at room temperature)."}, "notes": ["The indices and the reflectance, at normal incidence, hold well below the gap and above the vibrations, and the polarisability is by Clausius and Mossotti's relation. A single permittivity is a mean over directions, and the single index and the reflectance follow from the mean electronic permittivity. The principal indices are listed lowest first, and the birefringence is their spread.", "Tensors have x along a and y in the plane of a and b, and a Born tensor is that of the atom at its site's listed position, with a row for each direction of the field. An element's sites are numbered in the structure's order.", "The listed frequencies are harmonic, at Γ and transverse, with each degenerate set given once. Stability away from Γ wasn't calculated.", "The remaining notes are on the crystal's structure and ground state.", "The gap of a halide in r²SCAN is typically 25 to 35% too narrow, by our tests."], "values": {"static_permittivity": 8.22, "electronic_permittivity": 2.84, "ionic_permittivity": 5.38, "refractive_index": 1.69, "principal_refractive_indices": [1.669, 1.678, 1.712], "birefringence": 0.043, "reflectance_below_the_gap": 0.065, "electronic_polarisability_Å3_per_formula_unit": 13.0, "static_permittivity_tensor": [[8.23, 0, 0], [0, 8.76, 0], [0, 0, 7.67]], "electronic_permittivity_tensor": [[2.79, 0, 0], [0, 2.81, 0], [0, 0, 2.93]], "born_charges_e": [{"site": "Li1", "mean": 1.16, "tensor": [[1.03, -0.16, 0.06], [-0.12, 1.18, -0.09], [-0.04, 0.04, 1.25]]}, {"site": "Li2", "mean": 1.23, "tensor": [[1.33, 0, 0.03], [0, 1.2, 0], [-0.04, 0, 1.16]]}, {"site": "Zn", "mean": 1.89, "tensor": [[1.73, 0, -0.01], [0, 1.84, 0], [0, 0, 2.1]]}, {"site": "Cl1", "mean": -1.06, "tensor": [[-1.35, 0, -0.04], [0, -0.84, 0], [0.02, 0, -0.99]]}, {"site": "Cl2", "mean": -1.06, "tensor": [[-0.81, 0, -0.01], [0, -0.82, 0], [-0.01, 0, -1.55]]}, {"site": "Cl3", "mean": -1.08, "tensor": [[-0.96, 0.21, 0.04], [0.24, -1.28, -0.04], [0.02, 0.01, -0.98]]}], "infrared_active_frequencies_cm-1": [47, 72, 87, 104, 105, 113, 125, 131, 131, 137, 143, 144, 146, 150, 165, 166, 183, 186, 200, 210, 210, 225, 241, 250, 252, 275, 279, 279, 290, 306, 315, 325, 330, 334, 350], "permittivity_that_each_adds": [0.02, 0.0, 0.01, 0.29, 0.12, 0.0, 0.02, 0.07, 0.29, 0.07, 0.11, 0.01, 0.0, 0.42, 0.59, 0.1, 0.54, 0.56, 0.04, 0.13, 0.0, 0.52, 0.48, 0.23, 0.59, 0.0, 0.03, 0.02, 0.0, 0.02, 0.06, 0.0, 0.0, 0.0, 0.0], "other_optical_frequencies_cm-1": [36, 59, 62, 63, 66, 69, 76, 84, 85, 88, 98, 103, 107, 110, 111, 114, 114, 125, 129, 134, 139, 147, 155, 155, 157, 158, 169, 175, 176, 185, 197, 219, 226, 231, 233, 253, 264, 272, 273, 281, 286, 292, 307, 311, 317, 331], "highest_polar_longitudinal_frequency_cm-1": 370}, "measured": ["Measured on Li2ZnCl4 (Fd-3m): highest zone-centre phonon 291 cm⁻¹ (powder, FT-Raman spectroscopy)."], "structure": {"cell": {"a": 12.722, "b": 7.383, "c": 6.082}, "sites": [["Li", "4a", 0, 0, 0], ["Li", "4c", 0.2311, 0.25, 0.4943], ["Zn", "4c", 0.4113, 0.25, 0.9166], ["Cl", "4c", 0.074, 0.25, 0.7462], ["Cl", "4c", 0.411, 0.25, 0.2837], ["Cl", "8d", 0.1657, 0.5071, 0.2509]], "relaxed_in": "r²SCAN", "starting_structure": "a measured one from the Crystallography Open Database"}, "ground_state": {"method": "r²SCAN", "program": "dft", "energy_above_hull_meV_per_atom": 0, "magnetic_order": "none"}, "notes_on_the_results": {"notes": ["Of the 5.38 that the ions add to the mean permittivity, 0.59 comes from the vibration at 252 cm⁻¹ (kinetic energy 77% Li and 19% Cl), 0.59 from that at 165 cm⁻¹ (56% Li and 42% Cl) and 0.56 from that at 186 cm⁻¹ (81% Li and 17% Cl). The lowest vibration that adds 0.1 or more is at 104 cm⁻¹ (71% Cl and 25% Zn), and adds 0.29. The polar vibrations' mean frequency, weighted by what each adds and taken over inverse squares, is 171 cm⁻¹. That leaves out those under 104 cm⁻¹, which together add only 0.03.", "The lowest optical vibration's kinetic energy is 56% Cl and 39% Zn, and the highest one's 79% Li and 16% Cl.", "The structure's symmetry forbids piezoelectricity."]}, "run_times": {"this_property": ["r²SCAN DFPT Γ-point phonons, permittivity and Born charges with their ground state (28 atoms, 18 k-points, further k-points of its own for the field's response): 81 s on 16 vCPUs (Intel Xeon)."]}}